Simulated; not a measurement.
{"formula": "Cs3Cu2MnCl9", "space_group": "P-3m1", "property": "plasma frequency and Fermi velocity", "method": {"name": "r²SCAN+U+rVV10 (U = 3 eV on Cu and 1.7 eV on Mn)", "program": "The DFT code and BoltzTraP2 26.3.1", "known_error": "In our tests on 28 metals, its plasma frequencies missed the measured ones by 13% in the median and were mostly too high, most of all in the magnets Fe and FeSn, at 1.7 and 2.6 times the measured."}, "notes": ["BoltzTraP2 interpolated the bands from 94 irreducible k-points. The sums over the Fermi surface are at 300 K, without spin–orbit coupling. The plasma frequency is Drude's, unscreened. All electrons are taken to have one mean free path λ, which isn't calculated. Correlations that make electrons heavier are left out.", "These figures depend on the U, and this method can leave a real Mott insulator metallic.", "These are the figures of the magnetic order that is given, and can change much with that order.", "The remaining notes are on the crystal's structure and ground state.", "r²SCAN+U+rVV10 can choose the wrong magnetic order, or give one to a crystal that really has none."], "caution": "The crystal's structure or ground state is in some doubt; see the notes after the results.", "structure": {"cell": {"a": 7.004, "c": 8.58}, "sites": [["Cs", "1a", 0, 0, 0], ["Cs", "2d", "1/3", "2/3", 0.3306], ["Cu", "2d", "1/3", "2/3", 0.8409], ["Mn", "1b", 0, 0, 0.5], ["Cl", "3e", 0.5, 0, 0], ["Cl", "6i", 0.1674, 0.8326, 0.6669]], "relaxed_in": "r²SCAN+U+rVV10 (U = 3 eV on Cu and 1.7 eV on Mn)", "starting_structure": "a calculated one from the Alexandria database"}, "values": {"plasma_frequency_eV": 1.86, "rms_fermi_velocity_1e5_m_per_s": 4.49, "resistivity_times_mean_free_path_1e-16_ohm_m2": 64.9, "spin_polarisation_of_current_percent": 100}, "ground_state": {"method": "r²SCAN+U+rVV10", "program": "dft", "energy_above_hull_meV_per_atom": 41, "magnetic_order": "ferrimagnetic"}, "notes_on_the_results": {"notes": ["The resistivity times λ is 64.9 × 10⁻¹⁶ Ω m² in the ab plane and 64.8 along c, with a harmonic mean of 64.9.", "The mean plasma frequency is 1.86 eV for the majority spin and 0.00 eV for the minority spin, which add in squares. In these sums the two spins have 0.16 and 0.00 states per eV and atom. With one relaxation time, the current's spin polarisation is 100%, in favour of the majority spin.", "The remaining notes are on the crystal's structure and ground state.", "The crystal's relaxation moved far from the starting structure.", "The ground state's Fermi level lies about 1.0 eV below a gap of about 2.3 eV, with 2 holes between them for every 15 atoms.", "The crystal comes out as a metal with its U, which suits insulators: a U favours moments, and an order of charges or orbitals that would open a gap can be missed."]}, "run_times": {"this_property": ["r²SCAN+U+rVV10 single point with band energies, 3 runs (15 atoms, 384 k-points, spin-polarised): from 39 s (bands at 38 k-points) to 1.7 min (bands at 320 k-points) on 16 vCPUs (Intel Xeon), summing to 3.1 min.", "BoltzTraP2, band interpolation and Boltzmann transport, 2 runs (15 atoms, 6 bands): 3 s (38 irreducible k-points) and 3 s (94 irreducible k-points) on 4 vCPUs (AMD EPYC).", "Together these used 51 vCPU-minutes."]}}